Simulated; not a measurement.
{"defect": "interstitial O", "place": "1.1 Å into the ZnO from interface 2, ZnO(11-20) over amorphous Al₂O₃", "stack": "amorphous Al₂O₃ on ZnO(11-20)", "series": ["interstitial O in a stack of amorphous Al₂O₃ on ZnO(11-20), by its depth at interface 2, ZnO(11-20) over amorphous Al₂O₃"], "model": "The clean cell has 253 atoms and is 11.2 × 10.4 Å in the plane. It repeats 13 Å of ZnO and 12 Å of amorphous Al₂O₃, with no vacuum. The periodic stack has 13 Å of ZnO(11-20), at its own lattice, and 12 Å of amorphous Al₂O₃, with two abrupt interfaces and no hydrogen. The glass was melted and quenched between the crystal's faces, with springs to keep the crystal whole, on the learned potential NEP89, and then annealed on the learned potential PET-MAD, while a restraint kept the layers from polarising along the normal. This one was chosen from 8 that r²SCAN relaxed, by their energies, gaps, built-in fields and odd coordinations. r²SCAN aged it by keeping whichever of 210 local disturbances lowered it without ordering the glass further, and relaxed its atoms and its period. One that lowered it by 0.3 eV, at rough settings, wasn't kept. It is one model of many possible local structures. The disorder of so small a cell leaves a built-in field of about 0.7 V/nm in the film, in HSE06, which shifts its levels with depth.", "method": "Plane-wave PAW DFT in our DFT code, with waves that fade out about a cutoff of 510 eV and end at 561, the one k-point (¼, ¼, ¼) and 0.01 eV of Gaussian smearing. The meta-GGA r²SCAN and the screened hybrid HSE06 each relaxed all the atoms, at a fixed lattice. The learned potential PET-MAD, which knows no charge, relaxed 78 starts near this site and proposed 32 forms. Rough neutral single points, and then the relaxed states' orbitals, suggested which charges could be stable with the Fermi level between about -0.6 and 4.1 eV on HSE06's scale below. No charge past ±4 was tried, nor past ±2 in a cell that differs from the clean one only by an O atom or an added H. r²SCAN relaxed the likeliest forms, and some that were built by rule, with the charge +2, +1, 0, −1 or −2. In each charge that it held, it also relaxed any new form among the lowest two that another learned potential found from those forms and 32 or more distortions. That search had two rounds, whose starts and forms are counted together, repeats included. The second had more and other distortions, and handed up to twice as many forms to r²SCAN. Where the added atom had taken a like atom's site, the atoms were numbered anew so that the interstitial comes last, if that centred the model of the images better or let a lower form at the same place count. HSE06 relaxed the lowest of them and further starts, with the charge +2, +1, 0, −1 or −2. Each charge's lowest state was then solved again, in every functional, with a free spin and a search for lower electronic states. A charge counts only if it stays at the defect. Its periodic images are removed by this study's own solution of Komsa and Pasquarello's model, with a Gaussian charge and a fitted dipole between layers of calculated permittivity, lined up at the far atoms. As a check, HSE06 relaxed each state again in a cell of twice the area, without that search. A layer's band edges are calculated apart, in the same functional on a k-mesh, and lined up by the potential at its inner atoms. They are the bulk material's, and lack a thin layer's confinement, though a monolayer's are those of the lone sheet. A crystal's have r²SCAN's shift from spin–orbit coupling, which nothing else has, and a glass's lie in the tails of its bands. No energy has vibrations or temperature.", "known_errors": "Against 10 measured levels of dangling bonds at Si and SiC under SiO₂, HSE06 was 0.58 eV off on average (28% of the gap). That failed our check, as it did no better between like cases than predicting no change. On Si its +1/0 levels were on average 0.31 eV too low (28%), and its 0/−1 levels 0.13 eV too high (12%). On SiC those of a C adatom over a second-layer C, which may not be the measured centre, were 2.01 eV too high (62%). Against 46 measured levels of main-group defects in bulk crystals, placed in the middle of such stacks' channels, HSE06 gave a value for 43, and was 0.13 eV off on average (7% of the gap). That missed our marks, but beat predicting no change between like cases. Against 24 measured levels of transition metals placed likewise, HSE06 was 0.18 eV off on average (13% of the gap). That passed our check. Against 9 measured levels in insulators, which are less surely assigned, HSE06 gave a value for 7, and was 0.54 eV off on average (8% of the insulator's calculated gap), mostly too low. That missed our marks, but beat predicting no change between like cases. Against 36 measured valence offsets at insulators, HSE06 was 0.73 eV off on average (36% of their size), mostly too low. That missed our marks, but beat predicting no change between like cases. HSE06's isotropic hyperfine couplings were a median of 22% from 9 measured ones. That missed our marks, but beat predicting no change between like cases. This stack's HSE06 barrier for holes from ZnO into amorphous Al₂O₃, as a mean over its interfaces, is 0.93 eV (85%) under the median of 2 laboratories' measurements. A 4×4 k-mesh moved r²SCAN's formation energies of seven defects by up to 0.03 eV (about 1%) in a stack on Si that is 12 Å wide, and a Si vacancy's by 0.18 eV (about 5%) in one of 11 Å. The search for forms had one round unless the method says two, and it can miss a lower one, above all in a glass. After one round, a harder search put some charge over 0.1 eV lower in r²SCAN in 18 of 70 random defects, by 0.55 eV on average (19% of those formation energies) and up to 1.3. After two, a third round did so in 8 of 50 others, by 0.47 eV on average (23% of those formation energies) and up to 1.0. A state with fewer than two unpaired electrons had our DFT code's light search for lower electronic states, and its standard one lowered none of 180 such states. In 139 defects, VASP's r²SCAN levels on the same structures differed by 0.02 eV on average (0.8% of the first layer's HSE06 gap).", "notes": ["A cell of twice the area moves HSE06's energy of charge +2 by -0.18 eV, so the values aren't converged to better than that.", "In charge +2 it lies 3.1 Å into the ZnO from interface 2, ZnO(11-20) over amorphous Al₂O₃.", "In charge +1 it lies 3.5 Å into the ZnO from interface 2, ZnO(11-20) over amorphous Al₂O₃.", "In charge −1 it lies 2.6 Å into the amorphous Al₂O₃ from interface 2, ZnO(11-20) over amorphous Al₂O₃.", "In charge −2 it lies 2.7 Å into the amorphous Al₂O₃ from interface 2, ZnO(11-20) over amorphous Al₂O₃.", "At a level outside the gap of ZnO, one of the two charges would in time give its carrier to those bands. It stays at the defect here, since this thin cell's gap is wider or its own atoms hold it."], "conventions": "Edges, levels and orbitals count from each functional's own valence edge of ZnO, where that layer comes nearest to the defect. A formation energy has the Fermi level there, and exchanges atoms with O₂ molecules. Atoms keep their numbers in the clean stack. The near atoms' places count from the defect's centre, with z across the layers. Each is at its periodic image nearest that, so a bond may cross the cell's edge. An IAO charge is an atom's charge in our DFT code's intrinsic atomic orbitals. A distortion includes any shift of whole layers against each other, which so small a cell can exaggerate.", "band_edges_eV": {"HSE06": {"ZnO": {"valence": 0.0, "conduction": 2.52}, "amorphous Al₂O₃": {"valence": -0.6, "conduction": 4.84}}, "HISS": {"ZnO": {"valence": 0.0, "conduction": 3.44}, "amorphous Al₂O₃": {"valence": -0.69, "conduction": 5.82}}, "TASK": {"ZnO": {"valence": 0.0, "conduction": 2.21}, "amorphous Al₂O₃": {"valence": -0.79, "conduction": 5.33}}, "r²SCAN": {"ZnO": {"valence": 0.0, "conduction": 1.24}, "amorphous Al₂O₃": {"valence": -0.69, "conduction": 3.68}}, "G₀W₀ from HSE06, in the bulk crystal, on HSE06's scale, with no like correction to the defect's levels": {"known_error": "G₀W₀'s edges aren't shown to be better than the hybrids'. It has no vertex terms or vibrations, its gap of Si is 1.41 eV, or 26% over the 1.12 measured at room temperature, and a start from r²SCAN made seven crystals' gaps 6 to 15% narrower.", "ZnO": {"valence": -1.18, "conduction": 2.63}}}, "lowest held charges as the Fermi level rises through the gap of ZnO": {"HSE06": ["0", "−1", "−2"], "HISS": ["+2", "0", "−1", "−2"], "TASK": ["−1", "−2"], "r²SCAN": ["−1", "−2"]}, "charge_transition_levels": [{"charges": "+2/+1", "eV": {"HSE06": 0.16, "HISS": 0.62, "TASK": -1.32}, "against ZnO": {"in the gap": ["HSE06", "HISS"], "under the valence edge": ["TASK"]}, "in_HSE06": {"both_charges_can_be_the_lowest": false, "mass_weighted_distortion_angstrom_root_u": 9.3, "note": "The two charges differ in their bonds, so the distortion and any relaxation energy include that rebonding, which may have a barrier.", "from the edges of ZnO, eV": {"over_valence": 0.16, "under_conduction": 2.36}, "from the edges of amorphous Al₂O₃, eV": {"over_valence": 0.76, "under_conduction": 4.68}, "eV in a cell of twice the area": 0.31}}, {"charges": "+2/0", "eV": {"HSE06": -0.07, "HISS": 0.33, "TASK": -1.23}, "against ZnO": {"under the valence edge": ["HSE06", "TASK"], "in the gap": ["HISS"]}, "in_HSE06": {"both_charges_can_be_the_lowest": true, "mass_weighted_distortion_angstrom_root_u": 22.7, "note": "The two charges differ in their bonds, so the distortion and any relaxation energy include that rebonding, which may have a barrier.", "from the edges of ZnO, eV": {"over_valence": -0.07, "under_conduction": 2.59}, "from the edges of amorphous Al₂O₃, eV": {"over_valence": 0.53, "under_conduction": 4.91}, "eV in a cell of twice the area": 0.01}}, {"charges": "+1/0", "eV": {"HSE06": -0.3, "HISS": 0.05, "TASK": -1.13, "r²SCAN": -1.02}, "against ZnO": {"under the valence edge": ["HSE06", "TASK", "r²SCAN"], "in the gap": ["HISS"]}, "in_HSE06": {"both_charges_can_be_the_lowest": false, "mass_weighted_distortion_angstrom_root_u": 24.1, "note": "The two charges differ in their bonds, so the distortion and any relaxation energy include that rebonding, which may have a barrier.", "from the edges of ZnO, eV": {"over_valence": -0.3, "under_conduction": 2.82}, "from the edges of amorphous Al₂O₃, eV": {"over_valence": 0.3, "under_conduction": 5.14}, "at the fixed atoms of charge +1": {"vertical_level_eV": 2.05, "relaxation_energy_eV": 2.34}, "eV in a cell of twice the area": -0.29}}, {"charges": "0/−1", "eV": {"HSE06": 1.05, "HISS": 1.56, "TASK": -0.15, "r²SCAN": -0.1}, "against ZnO": {"in the gap": ["HSE06", "HISS"], "under the valence edge": ["TASK", "r²SCAN"]}, "in_HSE06": {"both_charges_can_be_the_lowest": true, "mass_weighted_distortion_angstrom_root_u": 13.3, "note": "The two charges differ in their bonds, so the distortion and any relaxation energy include that rebonding, which may have a barrier.", "from the edges of ZnO, eV": {"over_valence": 1.05, "under_conduction": 1.48}, "from the edges of amorphous Al₂O₃, eV": {"over_valence": 1.65, "under_conduction": 3.79}, "eV in a cell of twice the area": 1.04}}, {"charges": "−1/−2", "eV": {"HSE06": 1.23, "HISS": 1.83, "TASK": 0.1, "r²SCAN": 0.38}, "against ZnO": {"in the gap": ["HSE06", "HISS", "TASK", "r²SCAN"]}, "in_HSE06": {"both_charges_can_be_the_lowest": true, "mass_weighted_distortion_angstrom_root_u": 5.2, "note": "The two charges differ in their bonds, so the distortion and any relaxation energy include that rebonding, which may have a barrier.", "from the edges of ZnO, eV": {"over_valence": 1.23, "under_conduction": 1.3}, "from the edges of amorphous Al₂O₃, eV": {"over_valence": 1.83, "under_conduction": 3.61}, "at the fixed atoms of charge −1": {"vertical_level_eV": 3.01, "relaxation_energy_eV": 1.78}, "at the fixed atoms of charge −2": {"vertical_level_eV": 0.11, "relaxation_energy_eV": 1.12}, "eV in a cell of twice the area": 1.31}}], "U = E(q+1) + E(q−1) − 2E(q), in eV, by q": {"+1": {"HSE06": -0.46, "HISS": -0.57, "TASK": 0.19}, "0": {"HSE06": 1.34, "HISS": 1.51, "TASK": 0.99, "r²SCAN": 0.93}, "−1": {"HSE06": 0.18, "HISS": 0.27, "TASK": 0.25, "r²SCAN": 0.47}}, "charge_states": [{"charge": "+2", "formation_energy_eV": {"HSE06": 1.08, "HISS": 0.18}, "in_HSE06": {"net_spin_moment_mu_B": 0, "atoms": [{"atom": "O254", "bonds_angstrom": {"O95": 1.419, "O216": 1.43, "Zn22": 2.149}, "bond_angles_degrees": [106.3, 116.4, 120.5], "iao_charge": -0.15}, {"atom": "Zn3", "bonds_angstrom": {"O112": 2.027, "O225": 2.033, "O126": 2.063, "O208": 2.159}, "bond_angles_degrees": [74.1, 98.8, 102.1, 106.2, 133.1, 150.2], "iao_charge": 1.51, "iao_charge_in_the_clean_stack": 1.51}, {"atom": "O216", "bonds_angstrom": {"O254": 1.43, "Zn6": 1.995, "Zn16": 2.008}, "bond_angles_degrees": [91.4, 104.9, 128.9], "iao_charge": -0.69, "iao_charge_in_the_clean_stack": -1.37}, {"atom": "Zn22", "bonds_angstrom": {"O78": 1.893, "O84": 1.923, "O103": 1.951, "O254": 2.149}, "bond_angles_degrees": [76.8, 105.7, 113.7, 116.7, 117.9, 118.0], "iao_charge": 1.45, "iao_charge_in_the_clean_stack": 1.44}, {"atom": "O95", "bonds_angstrom": {"O254": 1.419, "Zn30": 2.08, "Zn16": 2.087, "Zn19": 2.3}, "bond_angles_degrees": [73.1, 88.5, 112.7, 115.6, 128.9, 129.5], "iao_charge": -0.73, "iao_charge_in_the_clean_stack": -1.45}], "new_bonds_angstrom": {"Zn22–O254": 2.15, "O95–O254": 1.42, "O216–O254": 1.43}, "broken_bonds_angstrom": {"Zn3–O216": 2.68, "Zn22–O95": 3.06}, "largest_move_of_a_host_atom_angstrom": {"within 5 Å": 1.04, "beyond": 0.17}, "included_correction_for_periodic_images_eV": 0.42, "near_atoms_angstrom": {"O228": [-0.39, 0.2, -0.58], "Zn5": [1.65, 0.28, -0.54], "Zn15": [-1.27, 0.52, 1.17], "Zn4": [-0.28, -1.94, -0.39], "Al161": [-1.64, 0.24, -1.98], "O106": [2.43, -0.12, 1.23], "O90": [-0.34, -0.08, 2.8], "O208": [1.71, 2.25, -0.48], "O182": [-1.61, -1.64, -1.73], "Zn3": [-0.37, 2.79, -0.74], "O112": [-1.25, 2.51, 1.07], "O245": [1.53, -2.63, -0.29], "O107": [-1.3, -2.53, 1.2], "O197": [2.21, -0.7, -2.11], "Zn21": [1.57, 0.46, 2.88], "O225": [-1.85, 2.06, -1.92], "O97": [-3.14, -0.05, 1.23], "Zn19": [-0.37, 2.76, 2.78], "O84": [1.56, -2.73, 2.88], "O126": [0.69, 3.98, -2.05], "Zn16": [-1.77, -4.34, 1.14], "Zn6": [1.57, -4.64, -0.2], "O216": [-0.11, 5.08, 0.63], "O254": [0.23, 4.87, 2.0], "O95": [-0.99, 4.98, 2.73], "Zn22": [1.95, -4.61, 2.87], "O103": [2.65, 5.03, 1.22], "Zn30": [-1.32, -4.66, 4.62], "O78": [2.49, 5.05, 4.51]}}, "change of HSE06's formation energy in a cell of twice the area, eV": -0.18}, {"charge": "+1", "formation_energy_eV": {"HSE06": 1.24, "HISS": 0.79, "r²SCAN": 1.81}, "in_HSE06": {"net_spin_moment_mu_B": 1, "atoms": [{"atom": "O254", "bonds_angstrom": {"O95": 1.312, "Zn22": 2.063, "Zn16": 2.168}, "bond_angles_degrees": [107.8, 109.2, 140.9], "iao_charge": -0.44}, {"atom": "O95", "bonds_angstrom": {"O254": 1.312, "Zn30": 2.054, "Zn19": 2.058}, "bond_angles_degrees": [108.0, 116.3, 135.6], "iao_charge": -0.46, "iao_charge_in_the_clean_stack": -1.45}, {"atom": "Zn16", "bonds_angstrom": {"O216": 1.846, "O101": 1.928, "O107": 1.949, "O254": 2.168}, "bond_angles_degrees": [85.9, 90.4, 112.2, 115.7, 120.0, 120.9], "iao_charge": 1.46, "iao_charge_in_the_clean_stack": 1.45}, {"atom": "Zn22", "bonds_angstrom": {"O78": 1.908, "O103": 1.932, "O84": 1.949, "O254": 2.063}, "bond_angles_degrees": [87.2, 95.5, 115.0, 117.1, 117.6, 118.4], "iao_charge": 1.45, "iao_charge_in_the_clean_stack": 1.44}], "new_bonds_angstrom": {"Zn16–O254": 2.17, "Zn22–O254": 2.06, "O95–O254": 1.31}, "broken_bonds_angstrom": {"Zn16–O95": 2.88, "Zn22–O95": 2.76}, "largest_move_of_a_host_atom_angstrom": {"within 5 Å": 0.6, "beyond": 0.11}, "hirshfeld_spins": {"O254": 0.42, "O95": 0.4}, "hyperfine_couplings_MHz": [{"atom": "O254", "isotope": "O-17", "isotropic": -42.3, "principal_values": [-206.7, 38.6, 41.1]}, {"atom": "O95", "isotope": "O-17", "isotropic": -41.2, "principal_values": [-193.6, 33.6, 36.5]}, {"atom": "O216", "isotope": "O-17", "isotropic": -4.7, "principal_values": [-25.9, 5.8, 5.9]}, {"atom": "O84", "isotope": "O-17", "isotropic": -7.6, "principal_values": [-17.1, -2.9, -2.8]}], "localised_orbitals": [{"eV": 1.37, "spin": "down", "filling": 0.0, "share_on_the_near_atoms": 0.94, "largest_shares": {"O254": 0.39, "O95": 0.38}}], "included_correction_for_periodic_images_eV": 0.12, "near_atoms_angstrom": {"O228": [-0.4, 0.17, -0.54], "Zn5": [1.61, 0.33, -0.54], "Zn15": [-1.26, 0.6, 1.17], "Zn4": [-0.29, -1.91, -0.34], "Al161": [-1.61, 0.26, -1.95], "O106": [2.43, -0.11, 1.22], "O90": [-0.35, -0.11, 2.81], "O182": [-1.58, -1.65, -1.74], "O208": [1.71, 2.28, -0.52], "O245": [1.51, -2.63, -0.27], "O112": [-1.24, 2.57, 1.13], "O197": [2.21, -0.69, -2.08], "O107": [-1.31, -2.58, 1.19], "Zn21": [1.55, 0.45, 2.87], "Zn3": [-0.42, 3.19, -0.87], "O97": [-3.13, -0.06, 1.24], "Zn19": [-0.34, 2.76, 2.82], "O84": [1.57, -2.68, 2.9], "Zn16": [-1.52, -4.48, 0.79], "O216": [-0.39, 5.1, -0.39], "O254": [-0.12, -4.82, 2.4], "Zn22": [1.88, -4.61, 2.86], "O103": [2.53, 5.04, 1.21], "O95": [-0.64, 4.75, 3.25], "O101": [-3.26, 5.2, 1.16], "Zn30": [-1.49, -4.62, 4.79], "O78": [2.48, 5.06, 4.51]}}, "change of HSE06's formation energy in a cell of twice the area, eV": -0.03, "higher_forms_without_the_electronic_search": {"r²SCAN": [{"eV_higher": 0.05, "net_spin_moment_mu_B": 1, "new_bonds_angstrom": {"Zn4–O254": 2.0, "Zn20–O254": 2.0, "O107–O254": 1.36}, "broken_bonds_angstrom": {"Zn4–O107": 2.79, "Zn20–O107": 2.79}}, {"eV_higher": 0.08, "net_spin_moment_mu_B": 1, "new_bonds_angstrom": {"Zn16–O254": 2.03, "Zn20–O254": 2.03, "O107–O254": 1.36}, "broken_bonds_angstrom": {"Zn16–O107": 2.87, "Zn20–O107": 2.71}}, {"eV_higher": 0.12, "net_spin_moment_mu_B": 1, "new_bonds_angstrom": {"Zn20–O254": 2.03, "Zn22–O254": 2.05, "O84–O254": 1.36}, "broken_bonds_angstrom": {"Zn20–O84": 2.84, "Zn22–O84": 2.81}}]}}, {"charge": "0", "formation_energy_eV": {"HSE06": 0.94, "HISS": 0.84, "r²SCAN": 0.78}, "in_HSE06": {"net_spin_moment_mu_B": 0, "atoms": [{"atom": "O254", "bonds_angstrom": {"O228": 1.44, "Zn15": 1.999, "Zn5": 2.027, "Zn4": 2.102}, "bond_angles_degrees": [95.7, 95.8, 103.2, 108.9, 117.1, 135.9], "iao_charge": -0.77}, {"atom": "Zn4", "bonds_angstrom": {"O182": 1.929, "O245": 1.955, "O107": 1.958, "O254": 2.102}, "bond_angles_degrees": [84.5, 100.2, 107.0, 107.8, 112.2, 136.3], "iao_charge": 1.49, "iao_charge_in_the_clean_stack": 1.48}, {"atom": "O228", "bonds_angstrom": {"O254": 1.44, "Al161": 1.785, "Zn3": 2.222}, "bond_angles_degrees": [107.2, 120.8, 126.8], "iao_charge": -0.56, "iao_charge_in_the_clean_stack": -1.25}, {"atom": "Zn5", "bonds_angstrom": {"O197": 1.922, "O208": 1.928, "O106": 1.961, "O254": 2.027}, "bond_angles_degrees": [94.9, 98.4, 104.3, 104.9, 118.8, 128.2], "iao_charge": 1.5, "iao_charge_in_the_clean_stack": 1.49}, {"atom": "Zn15", "bonds_angstrom": {"O112": 1.941, "O90": 1.96, "O97": 1.974, "O254": 1.999}, "bond_angles_degrees": [96.9, 102.9, 110.6, 110.7, 113.5, 121.2], "iao_charge": 1.46, "iao_charge_in_the_clean_stack": 1.46}], "new_bonds_angstrom": {"Zn3–O228": 2.22, "Zn4–O254": 2.1, "Zn5–O254": 2.03, "Zn15–O254": 2.0, "O228–O254": 1.44}, "broken_bonds_angstrom": {"Zn4–O228": 3.04, "Zn5–O228": 2.6, "Zn15–O228": 2.58}, "largest_move_of_a_host_atom_angstrom": {"within 5 Å": 0.95, "beyond": 0.17}, "included_correction_for_periodic_images_eV": 0.0, "near_atoms_angstrom": {"O254": [0.0, 0.0, 0.0], "O228": [-0.48, 0.9, -1.02], "Zn15": [-1.25, 0.63, 1.42], "Zn5": [1.97, 0.24, -0.41], "Zn4": [-0.31, -2.05, -0.32], "O182": [-1.52, -1.47, -1.7], "Al161": [-1.74, 0.39, -2.17], "O106": [2.58, -0.22, 1.39], "O90": [-0.31, -0.17, 2.94], "O208": [2.01, 2.17, -0.48], "O112": [-1.28, 2.55, 1.16], "O245": [1.53, -2.7, -0.23], "O197": [2.24, -0.74, -2.04], "O107": [-1.26, -2.74, 1.26], "Zn3": [-0.55, 3.12, -0.91], "O97": [-3.07, -0.12, 1.26], "Zn21": [1.55, 0.45, 2.92]}}, "change of HSE06's formation energy in a cell of twice the area, eV": -0.02, "higher_forms_without_the_electronic_search": {"r²SCAN": [{"eV_higher": 0.63, "net_spin_moment_mu_B": 0, "new_bonds_angstrom": {"Zn3–O228": 2.09, "Zn4–O216": 1.96, "Zn4–O254": 1.94, "Zn5–O254": 2.07, "O245–O254": 1.49}, "broken_bonds_angstrom": {"Zn3–O216": 3.01, "Zn4–O228": 3.45, "Zn4–O245": 2.68}}, {"eV_higher": 0.96, "net_spin_moment_mu_B": 0, "new_bonds_angstrom": {"Zn16–O254": 2.0, "Zn22–O254": 1.95, "O95–O254": 1.47}, "broken_bonds_angstrom": {"Zn16–O95": 2.77, "Zn22–O95": 2.73}}, {"eV_higher": 0.99, "net_spin_moment_mu_B": 0, "new_bonds_angstrom": {"Zn20–O254": 1.94, "Zn22–O254": 1.94, "O84–O254": 1.47}, "broken_bonds_angstrom": {"Zn20–O84": 2.68, "Zn22–O84": 2.9}}, {"eV_higher": 1.03, "net_spin_moment_mu_B": 0, "new_bonds_angstrom": {"Zn4–O254": 1.92, "Zn20–O254": 1.92, "O107–O254": 1.46}, "broken_bonds_angstrom": {"Zn4–O107": 2.71, "Zn20–O107": 2.77}}, {"eV_higher": 1.06, "net_spin_moment_mu_B": 2, "new_bonds_angstrom": {"Zn3–O254": 1.95, "Al161–O254": 1.74, "Al163–O225": 2.04}, "broken_bonds_angstrom": {"Zn3–O225": 3.22, "Al161–O228": 3.27}}, {"eV_higher": 1.44, "net_spin_moment_mu_B": 0, "new_bonds_angstrom": {"Zn3–O254": 1.94, "Zn15–O254": 2.07, "Al161–O254": 1.75, "Al163–O225": 2.07}, "broken_bonds_angstrom": {"Zn3–O225": 3.13, "Al161–O228": 3.53}}]}}, {"charge": "−1", "formation_energy_eV": {"HSE06": 1.99, "HISS": 2.41, "r²SCAN": 0.69}, "in_HSE06": {"net_spin_moment_mu_B": 1, "atoms": [{"atom": "O254", "bonds_angstrom": {"Al163": 1.784, "Al169": 1.916}, "bond_angles_degrees": [155.6], "iao_charge": -0.52}, {"atom": "Al140", "bonds_angstrom": {"O243": 1.746, "O234": 1.753, "O220": 1.762, "O123": 1.764}, "bond_angles_degrees": [87.6, 99.6, 105.2, 113.7, 114.7, 125.9], "iao_charge": 1.37, "iao_charge_in_the_clean_stack": 1.33}, {"atom": "O215", "bonds_angstrom": {"Al167": 1.758, "Al148": 1.789, "Al178": 1.999}, "bond_angles_degrees": [92.6, 93.4, 139.6], "iao_charge": -0.92, "iao_charge_in_the_clean_stack": -0.91}], "new_bonds_angstrom": {"Al163–O254": 1.78, "Al169–O254": 1.92, "Al178–O215": 2.0}, "broken_bonds_angstrom": {"Al140–O215": 2.8}, "largest_move_of_a_host_atom_angstrom": {"within 5 Å": 0.46, "beyond": 0.45}, "hirshfeld_spins": {"O254": 0.72, "O202": 0.17}, "hyperfine_couplings_MHz": [{"atom": "O254", "isotope": "O-17", "isotropic": -43.2, "principal_values": [-285.9, 77.6, 78.8]}, {"atom": "O202", "isotope": "O-17", "isotropic": -30.3, "principal_values": [-92.5, 0.6, 1.0]}, {"atom": "O249", "isotope": "O-17", "isotropic": -10.7, "principal_values": [-18.9, -6.7, -6.6]}, {"atom": "Al169", "isotope": "Al-27", "isotropic": -15.2, "principal_values": [-16.5, -16.2, -12.9]}], "localised_orbitals": [{"eV": 2.21, "spin": "down", "filling": 0.0, "share_on_the_near_atoms": 0.96, "largest_shares": {"O254": 0.69, "O202": 0.16}}], "included_correction_for_periodic_images_eV": 0.08, "near_atoms_angstrom": {"O228": [-0.33, 0.03, -0.41], "Zn5": [1.63, 0.29, -0.46], "Zn15": [-1.2, 0.63, 1.24], "Zn4": [-0.3, -2.03, -0.23], "Al161": [-1.55, 0.18, -1.82], "O106": [2.48, -0.14, 1.29], "O182": [-1.54, -1.71, -1.65], "O208": [1.71, 2.25, -0.48], "O90": [-0.31, -0.13, 2.86], "O245": [1.55, -2.66, -0.22], "O112": [-1.21, 2.57, 1.22], "O197": [2.25, -0.7, -2.02], "Zn3": [-0.38, 3.16, -0.74], "O107": [-1.26, -2.73, 1.31], "O97": [-3.07, -0.1, 1.24], "Zn21": [1.55, 0.49, 2.9], "Al169": [-3.25, 2.92, -2.01], "O254": [-2.44, 3.24, -3.72], "Al163": [-1.09, 3.52, -4.85], "Al167": [-0.29, -1.7, -6.61], "O123": [-1.71, 4.54, -6.25], "O215": [-0.56, -3.03, -7.73], "O220": [-0.74, 2.98, -8.22], "O234": [1.22, 4.77, -7.34], "Al140": [-0.52, 4.59, -7.55], "Al178": [0.81, -2.35, -9.02], "Al148": [-1.7, -3.51, -9.03], "O243": [-1.11, -5.19, -9.06]}}, "change of HSE06's formation energy in a cell of twice the area, eV": -0.03, "higher_forms_without_the_electronic_search": {"HSE06": [{"eV_higher": 1.32, "net_spin_moment_mu_B": 1, "new_bonds_angstrom": {"Zn3–O254": 1.95, "Al161–O254": 1.72, "Al163–O225": 1.98}, "broken_bonds_angstrom": {"Zn3–O225": 3.26, "Al161–O228": 3.18}}], "r²SCAN": [{"eV_higher": 1.2, "net_spin_moment_mu_B": 1, "new_bonds_angstrom": {"Zn3–O254": 1.94, "Al161–O254": 1.72, "Al163–O225": 1.99}, "broken_bonds_angstrom": {"Zn3–O225": 3.25, "Al161–O228": 3.22}}]}}, {"charge": "−2", "formation_energy_eV": {"HSE06": 3.22, "HISS": 4.24, "r²SCAN": 1.07}, "in_HSE06": {"net_spin_moment_mu_B": 0, "atoms": [{"atom": "O254", "bonds_angstrom": {"Al163": 1.745, "Al169": 1.804, "Al137": 1.973}, "bond_angles_degrees": [93.3, 96.5, 146.1], "iao_charge": -0.94}, {"atom": "Al140", "bonds_angstrom": {"O243": 1.751, "O220": 1.76, "O123": 1.761, "O234": 1.776}, "bond_angles_degrees": [86.5, 100.0, 106.5, 111.6, 114.2, 127.9], "iao_charge": 1.36, "iao_charge_in_the_clean_stack": 1.33}, {"atom": "O215", "bonds_angstrom": {"Al167": 1.755, "Al148": 1.799, "Al178": 1.957}, "bond_angles_degrees": [93.2, 95.3, 140.2], "iao_charge": -0.92, "iao_charge_in_the_clean_stack": -0.91}, {"atom": "Al159", "bonds_angstrom": {"O235": 1.77, "O217": 1.821, "O205": 1.834, "O239": 1.846, "O118": 2.115}, "iao_charge": 1.34, "iao_charge_in_the_clean_stack": 1.33}, {"atom": "O185", "bonds_angstrom": {"Al144": 1.791, "Al168": 1.901, "Al170": 2.007}, "bond_angles_degrees": [90.2, 130.0, 136.3], "iao_charge": -0.89, "iao_charge_in_the_clean_stack": -0.91}], "new_bonds_angstrom": {"Al137–O254": 1.97, "Al148–O221": 2.05, "Al163–O254": 1.74, "Al169–O254": 1.8, "Al170–O185": 2.01, "Al178–O215": 1.96}, "broken_bonds_angstrom": {"Al140–O215": 2.82, "Al159–O185": 2.66}, "largest_move_of_a_host_atom_angstrom": {"within 5 Å": 0.6, "beyond": 0.46}, "localised_orbitals": [{"eV": 0.65, "spin": "both", "filling": 1.0, "share_on_the_near_atoms": 0.88, "largest_shares": {"O254": 0.45, "O202": 0.29}}], "included_correction_for_periodic_images_eV": 0.32, "near_atoms_angstrom": {"O228": [-0.38, 0.02, -0.43], "Zn5": [1.59, 0.31, -0.46], "Zn15": [-1.25, 0.62, 1.23], "Zn4": [-0.35, -2.04, -0.23], "Al161": [-1.58, 0.15, -1.86], "O106": [2.45, -0.12, 1.29], "O208": [1.7, 2.27, -0.51], "O90": [-0.34, -0.13, 2.86], "O182": [-1.57, -1.77, -1.67], "O245": [1.5, -2.64, -0.21], "O197": [2.24, -0.66, -2.0], "O112": [-1.25, 2.56, 1.21], "Zn3": [-0.43, 3.17, -0.82], "O107": [-1.3, -2.74, 1.33], "Zn21": [1.52, 0.5, 2.9], "O97": [-3.11, -0.1, 1.24], "Al169": [-3.23, 2.96, -2.19], "O254": [-2.54, 3.44, -3.79], "Al163": [-1.1, 3.57, -4.76], "Al137": [-2.66, -5.03, -3.5], "Al167": [-0.29, -1.72, -6.61], "O235": [4.99, -4.6, -3.09], "O239": [5.19, 3.57, -4.69], "O123": [-1.71, 4.53, -6.24], "O217": [5.29, -3.23, -4.98], "O205": [-3.93, -4.97, -4.86], "O215": [-0.56, -3.05, -7.73], "Al168": [4.68, 3.5, -6.44], "O220": [-0.71, 2.97, -8.2], "Al140": [-0.48, 4.57, -7.5], "Al159": [5.45, -5.03, -4.75], "O234": [1.27, 4.78, -7.31], "Al144": [-3.43, 4.97, -6.46], "O118": [3.82, 5.2, -6.09], "Al178": [0.78, -2.4, -8.99], "O185": [-5.01, 4.43, -7.11], "Al148": [-1.73, -3.58, -8.99], "O243": [-1.04, 5.19, -9.04], "Al170": [-4.28, 4.54, -8.98]}}, "change of HSE06's formation energy in a cell of twice the area, eV": 0.05, "higher_forms_without_the_electronic_search": {"HSE06": [{"eV_higher": 0.16, "net_spin_moment_mu_B": 0, "new_bonds_angstrom": {"Al137–O254": 2.02, "Al163–O254": 1.74, "Al169–O254": 1.79, "Al178–O215": 1.96}, "broken_bonds_angstrom": {"Al140–O215": 2.86}}], "r²SCAN": [{"eV_higher": 0.17, "net_spin_moment_mu_B": 0, "new_bonds_angstrom": {"Al137–O254": 2.03, "Al163–O254": 1.74, "Al169–O254": 1.79, "Al178–O215": 1.98}, "broken_bonds_angstrom": {"Al140–O215": 2.83}}, {"eV_higher": 0.34, "net_spin_moment_mu_B": 0, "new_bonds_angstrom": {"Al137–O254": 2.02, "Al163–O254": 1.75, "Al169–O254": 1.79}}]}}], "to_add_to_HSE06's_formation_energies_eV": {"with O from ZnO that is in equilibrium with the element Zn": 3.1}, "charges_tried_and_not_held": {"r²SCAN": {"+2": "a hole lay in the stack's own filled states, wholly or in part"}}, "agreement_of_the_functionals": {"formation_energies_of_one_sign": "5 of 5"}, "run_times": ["r²SCAN relaxation in our DFT code, 2 runs (253 to 254 atoms): 73 to 506 s each on 16 vCPUs (AMD EPYC, AMD EPYC 9755).", "search of the defect's forms with the learned potential PET-MAD, 2 runs (254 atoms): 341 to 502 s each on 16 vCPUs (AMD EPYC, Intel Xeon).", "r²SCAN single point with a search for lower states in our DFT code (253 atoms): 106 s on 16 vCPUs (AMD EPYC).", "r²SCAN rough single points on the proposed forms in our DFT code, 8 runs (254 atoms): 131 to 219 s each on 16 vCPUs (AMD EPYC 9755, Intel Xeon 6975P-C, Intel Xeon Platinum 8488C).", "r²SCAN relaxation in our DFT code, 32 runs (253 to 254 atoms): 10 to 26 s each on one H100.", "relaxations with a learned potential, and not DFT, 7 runs (254 atoms): 10 to 19 s each on one shared H100.", "r²SCAN single point with a search for lower states in our DFT code, 8 runs (254 atoms): 11 to 16 s each on one H100.", "HSE06 relaxation in our DFT code (253 atoms): 286 s on 16 vCPUs (AMD EPYC).", "HSE06 single point with a search for lower states in our DFT code (253 atoms): 45 s on one H200.", "HSE06 relaxation in our DFT code, 12 runs (254 to 507 atoms): 16 to 109 s each on one H100.", "HSE06 single point with a search for lower states in our DFT code, 10 runs (254 atoms): 33 to 119 s each on one H100.", "HISS single point with a search for lower states in our DFT code, 5 runs (254 atoms): 48 to 82 s each on one H100.", "HISS single point with a search for lower states in our DFT code (253 atoms): 56 s on one H200.", "TASK single point with a search for lower states in our DFT code, 5 runs (254 atoms): 12 to 39 s each on one H100.", "TASK single point with a search for lower states in our DFT code (253 atoms): 144 s on 16 vCPUs (AMD EPYC).", "HSE06 relaxation in our DFT code (506 atoms): 1,159 s on 60 vCPUs (Intel Xeon)."]}